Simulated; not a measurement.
{"formula": "HgZn2O3", "space_group": "Fdd2", "property": "orbital make-up of the electronic states", "method": {"name": "r²SCAN, with Löwdin's projections of the states", "program": "our DFT code", "known_error": "In our tests on 61 crystals, our DFT code and VASP agreed within 0.05 eV on a centre and 1 point on a share nine times in ten, but another choice of orbitals often changes a share by 10 to 60% of itself, and typically moves a centre by 0.1 eV, or by 0.3 for an early metal's d and 0.7 for a metal's p."}, "notes": ["Our DFT code projects the states on free atoms' orbitals, made orthogonal by Löwdin's method, and our own script averages over energy, so counts and shares are approximate.", "A shell's centre is the mean energy of the middle 80% of its filled states, over all its element's atoms, and its marks are the means around their 10% and 90% points. Its count includes its share of the bonds, so a formally empty shell has one too.", "What a shell has below the lowest energy that is counted, as in the 2s bands of N, O and F, is left out, so its count can be short.", "In our tests against measurement (in arXiv:1505.05245 and arXiv:2007.11150), r²SCAN put the d states of Zn and Cd 1.6 to 3.2 eV too high.", "Energies are from the Fermi level, and states are counted down to −12 eV, or −17 for Hg 5d and Zn 3d. A shell may have gaps between its marks, so its centre is a mean and needn't be a level. Weight in a distant band can pull a mark far out, and the centre too.", "Densities of states are of both spins, and are converged to about 5%, except beside narrow peaks and in dips. Those at the Fermi level are averaged over about 0.1 eV, so beside a steep edge they take in its tail.", "The rest of the states lies in shells that aren't named, such as most elements' outer s, or in no orbital, as between the atoms. Most metals' empty p shells aren't projected on, so their neighbours' counts and shares take in part of that weight.", "These states are calculated without spin–orbit coupling, which would split Hg 5d."], "caution": "The crystal's structure or ground state is in some doubt; see the notes after the results.", "structure": {"cell": {"a": 6.769, "b": 20.435, "c": 9.324}, "sites": [["Hg", "16b", 0.0091, 0.1715, 0], ["Zn", "8a", 0, 0, 0.4919], ["Zn", "8a", 0, 0, 0.9938], ["Zn", "16b", 0.0004, 0.3364, 0.9938], ["O", "16b", 0.0016, 0.2636, 0.1336], ["O", "16b", 0.0232, 0.4235, 0.6169], ["O", "16b", 0.0276, 0.0816, 0.6054]], "relaxed_in": "r²SCAN", "starting_structure": "a calculated one from the Alexandria database"}, "values": {"filled_shells": {"Hg 5d": {"electrons_per_atom": 9.9, "centre_eV": -5.48, "lower_mark_eV": -6.4, "upper_mark_eV": -2.9}, "Zn 3d": {"electrons_per_atom": 9.9, "centre_eV": -4.68, "lower_mark_eV": -5.9, "upper_mark_eV": -2.5}, "O 2p": {"electrons_per_atom": 5.3, "centre_eV": -2.99, "lower_mark_eV": -6.1, "upper_mark_eV": -0.7}}, "states_at_the_fermi_level_per_eV_per_atom": 0.005, "mean_states_per_eV_per_atom_in_ranges_from_the_fermi_level": {"−1.5 to 0 eV": 0.74, "−0.3 to 0 eV": 0.2, "0 to 0.3 eV": 0.002, "0 to 1.5 eV": 0.02}, "shares_at_the_fermi_level_percent": {"O 2p": 75, "Zn 3d": 16, "Hg 5d": 7, "the rest": 2}, "states_at_the_fermi_level_per_eV_per_atom_of_its_element": {"Hg 5d": 0.002, "Zn 3d": 0.002, "O 2p": 0.007}}, "ground_state": {"method": "r²SCAN", "program": "our DFT code", "energy_above_hull_meV_per_atom": 82, "magnetic_order": "none"}, "notes_on_the_results": {"notes": ["Within 1.5 eV of the Fermi level the density of states, per eV and atom and averaged over about 0.1 eV, is highest (1.06) at −0.90 eV. It stays above half of that from −2.78 to −0.38 eV, which reaches beyond those 1.5 eV. Within 1.5 eV of the Fermi level it is lowest (0.002) at +0.15 eV.", "The remaining notes are on the crystal's structure and ground state.", "The ground state's bands, in r²SCAN, touch or overlap only slightly, and that functional can close a real gap."]}, "run_times": {"this_property": ["Our DFT code, r²SCAN single point with density of states (24 atoms, 7×7×7 k-mesh, 13×13×13 k-mesh for the density of states): 3.3 min on 16 vCPUs (AMD EPYC)."]}}